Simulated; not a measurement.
{"formula": "Ga2AlAsTe3", "space_group": "Cm", "property": "second-order optical susceptibility", "method": {"name": "r²SCAN perturbation theory to third order, for the electrons at low frequency with the ions held, on the structure from r²SCAN+rVV10", "program": "The DFT code, with our own scripts for the figures over directions", "known_error": "The error of these figures isn't known, since our tests against measurement counted no such run."}, "notes": ["The response has local fields but no excitons, and keeps r²SCAN's own gap, which is about 0.5 eV on its k-mesh, though a mesh can miss the band edges.", "The values leave out spin–orbit coupling."], "caution": "Some of these results are doubtful; see the notes after them.", "values": {"powder_d_pm_per_V": null, "largest_d_with_pump_and_harmonic_polarised_alike_pm_per_V": null}, "structure": {"cell": {"a": 13.682, "b": 4.105, "c": 7.17, "beta": 99.07}, "sites": [["Ga", "2a", 0, 0, 0], ["Ga", "2a", 0.2523, 0, 0.7583], ["Al", "2a", 0.4989, 0, 0.5317], ["As", "2a", 0.0681, 0, 0.7024], ["Te", "2a", 0.311, 0, 0.4396], ["Te", "2a", 0.5772, 0, 0.2088], ["Te", "2a", 0.8075, 0, 0.9878]], "relaxed_in": "r²SCAN+rVV10", "starting_structure": "a calculated one, made by putting other elements into a structure from the Materials Project or the Crystallography Open Database and relaxing it with the learned potential PET-OMat"}, "ground_state": {"method": "r²SCAN+rVV10", "program": "dft", "energy_above_hull_meV_per_atom": 23, "magnetic_order": "none"}, "notes_on_the_results": {"notes": ["This run failed a check, so its figures are only in these notes, as calculated, and aren't given as values. In r²SCAN+rVV10 the least direct gap is only 0.47 eV, under our limit of 0.7 eV, below which a response of third order depends strongly on the gap, and may not be converged.", "d = χ⁽²⁾/2 in pm/V, with x along a, y along b and z normal to both: d₃₂ = +249, d₁₂ = +90.4, d₁₃ = +84.1, d₁₁ = −76.0, d₃₃ = +52.2, d₃₁ = −16.8, and symmetry gives the rest.", "Kurtz and Perry's root mean square over orientations, as for a powder, is 185 pm/V. With the pump and its harmonic polarised alike, d reaches 330 pm/V, at θ = 55° from z and φ = 74° from x.", "The electrons' refractive index at low frequency is 3.116 for light polarised along b; 3.122 at θ = 33° from z and φ = 0° from x; 3.156 at θ = 57° from z and φ = 180° from x (x lies along a, and z is normal to a and b). Miller's ratio, the powder's d over the cube of the mean susceptibility of 8.80, is 0.271 pm/V. The run bounds its own numerical error at 0.35 pm/V in an entry of d.", "The remaining notes are on the crystal's structure and ground state.", "In r²SCAN+rVV10, a gap as narrow as this crystal's is often half the real one, or less."]}, "run_times": {"this_property": ["r²SCAN DFPT Raman tensors and χ⁽²⁾ with their ground state (7 atoms, 144 k-points, 1,014-point k-mesh for the density and further k-points of its own for the field's response): 26 min on 16 vCPUs (Intel Xeon)."]}}